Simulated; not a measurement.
{"material": "amorphous Y₀.₉La₀.₁O₁.₂₉N₀.₁₄ on SiGe", "family": "amorphous insulators on silicon, germanium and other cubic channels", "design": {"channel": "SiGe", "host": "Y", "guest": "La", "share": 0.1, "nitrogen": 0.1}, "what": "one cell of amorphous Y₀.₉La₀.₁O₁.₂₉N₀.₁₄", "formula": "La4Y36N6O51", "method": "Quenched from the melt with the learned potential PET-MAD, which also gave the vibrations, and relaxed with its cell in r²SCAN (our DFT code). The gap with vibrations is from one snapshot, so its difference from the gap at rest is noisy. A gap is at Γ. It passes over one filled level for every 20 anions, and up to as many empty ones that are spread over fewer than ten atoms. The optical permittivity is from r²SCAN in VASP.", "check_against_measurements": {"summary": "This method failed its check, against internal photoemission from one group on 12 channels and photoemission from seven groups on silicon. Between channels, a change in the insulator's conduction edge over the channel's valence edge was 0.68 eV off (root mean square), where 0.5 was allowed and predicting no change gives 0.70. A change of insulator was 0.69 eV off for electrons, against 0.64, and 0.87 for holes, against 0.92. Without silica, both were about twice as far off as predicting no change. Against internal photoemission, the conduction edges of insulators other than silica lay 0.5 eV too low on silicon, on average, and 0.5 eV too high on germanium. Barriers for holes were 0.7 eV too high on average, and Al₂O₃'s and HfO₂'s on silicon 0.9 to 2.3 eV too high. Nine of the alloy channels weren't compared, SiGe among them. The channel's gap, which the barrier for electrons subtracts, is unchecked, as are the density, the permittivity and the bonds.", "properties": {}}, "caveats": ["By our own rule, a cell is partly crystallised if its cations' strongest Bragg peak is over half a perfect crystal's. Glassy ones have 0.15 to 0.4 of it, and some lie between.", "The hybrid's gaps of these glasses can miss those of real films by about 2 eV either way. Silica's is 9.9 eV against a measured 8.9 (Afanas'ev and Stesmans, 2000)."], "quench_ps": 13.8, "partly_crystallised": false, "density_g_cm3": 4.998, "optical_permittivity_zz": 4.015, "gap_ev": {"r2scan": 3.087, "hse06": 3.838, "dielectric_dependent_pbe0": 4.553, "dielectric_dependent_pbe0_with_vibrations": 4.537}, "cations": {"La": {"anions_around": 6.25, "median_bond_angstrom": 2.48}, "Y": {"anions_around": 5.944, "median_bond_angstrom": 2.291}}, "largest_force_left_ev_angstrom": 0.019, "structure_from_learned_potential": {"lattice_angstrom": [[11.59, 0.0, 0.0], [0.0, 11.59, 0.0], [0.0, 0.0, 11.59]], "sites_fractional": [["La", 0.5235, 0.0961, 0.8581], ["O", 0.6681, 0.3656, 0.801], ["N", 0.066, 0.6618, 0.9423], ["Y", 0.4824, 0.7047, 0.625], ["Y", 0.0067, 0.2135, 0.1558], ["Y", 0.6699, 0.7988, 0.8698], ["Y", 0.2536, 0.3117, 0.9787], ["Y", 0.2959, 0.7448, 0.3484], ["O", 0.3198, 0.7145, 0.9852], ["O", 0.5744, 0.1741, 0.6485], ["O", 0.9456, 0.9701, 0.7355], ["Y", 0.9849, 0.1184, 0.6252], ["O", 0.1109, 0.1905, 0.7713], ["Y", 0.2725, 0.0517, 0.1182], ["O", 0.124, 0.3783, 0.1065], ["Y", 0.7527, 0.5622, 0.4746], ["Y", 0.6149, 0.7943, 0.3287], ["O", 0.1434, 0.095, 0.2577], ["Y", 0.7981, 0.2816, 0.9252], ["Y", 0.9875, 0.6382, 0.31], ["O", 0.0721, 0.3022, 0.3186], ["O", 0.1333, 0.7762, 0.4508], ["Y", 0.0057, 0.4916, 0.0121], ["O", 0.8708, 0.4789, 0.3496], ["Y", 0.5075, 0.3117, 0.0981], ["Y", 0.9764, 0.8014, 0.8457], ["O", 0.4609, 0.6889, 0.256], ["O", 0.1162, 0.0304, 0.5089], ["Y", 0.4907, 0.5158, 0.3585], ["Y", 0.037, 0.0693, 0.8925], ["La", 0.5059, 0.0082, 0.5435], ["O", 0.7225, 0.652, 0.2812], ["Y", 0.3066, 0.8766, 0.8703], ["O", 0.6411, 0.1981, 0.0126], ["Y", 0.2006, 0.1878, 0.4122], ["Y", 0.1924, 0.4396, 0.2661], ["O", 0.3836, 0.8529, 0.4882], ["Y", 0.2591, 0.4648, 0.5388], ["O", 0.7074, 0.895, 0.1991], ["N", 0.8556, 0.1901, 0.4982], ["Y", 0.7354, 0.2863, 0.6248], ["O", 0.5685, 0.1423, 0.3882], ["O", 0.0966, 0.5217, 0.4305], ["O", 0.373, 0.609, 0.4868], ["O", 0.8926, 0.4442, 0.8716], ["Y", 0.0356, 0.6485, 0.5767], ["Y", 0.9644, 0.3604, 0.4579], ["O", 0.5705, 0.5924, 0.7546], ["O", 0.0996, 0.7692, 0.703], ["N", 0.867, 0.4699, 0.6151], ["O", 0.689, 0.9401, 0.4501], ["O", 0.3222, 0.0013, 0.7189], ["Y", 0.7652, 0.4722, 0.1998], ["O", 0.8651, 0.3487, 0.0961], ["Y", 0.2199, 0.8807, 0.5961], ["Y", 0.2827, 0.1922, 0.6929], ["O", 0.9034, 0.5855, 0.1415], ["N", 0.4206, 0.4442, 0.9819], ["O", 0.6337, 0.9631, 0.9367], ["O", 0.8367, 0.8596, 0.9725], ["N", 0.3411, 0.3782, 0.3761], ["O", 0.1457, 0.4308, 0.8786], ["O", 0.2324, 0.8793, 0.2215], ["O", 0.9837, 0.7974, 0.2028], ["O", 0.8902, 0.7159, 0.474], ["Y", 0.0251, 0.3767, 0.7415], ["O", 0.8769, 0.2333, 0.7499], ["Y", 0.8055, 0.7488, 0.1225], ["La", 0.7794, 0.8463, 0.5954], ["O", 0.1314, 0.9083, 0.9453], ["Y", 0.7644, 0.5354, 0.7691], ["N", 0.6168, 0.4222, 0.4751], ["Y", 0.4862, 0.4148, 0.7984], ["O", 0.1422, 0.1518, 0.0245], ["O", 0.6475, 0.6777, 0.0129], ["O", 0.8811, 0.0812, 0.231], ["Y", 0.7479, 0.0986, 0.3666], ["O", 0.138, 0.5247, 0.6734], ["O", 0.1736, 0.6274, 0.229], ["Y", 0.4838, 0.2788, 0.4868], ["O", 0.8162, 0.7227, 0.7601], ["O", 0.3821, 0.2407, 0.8468], ["O", 0.3478, 0.1418, 0.5184], ["Y", 0.4747, 0.6152, 0.0647], ["O", 0.1195, 0.2891, 0.5643], ["O", 0.634, 0.7107, 0.5038], ["La", 0.0458, 0.9422, 0.325], ["O", 0.3526, 0.2215, 0.1263], ["O", 0.5961, 0.8647, 0.6946], ["Y", 0.1505, 0.758, 0.0871], ["O", 0.3289, 0.7447, 0.7294], ["O", 0.3885, 0.9998, 0.9757], ["Y", 0.7583, 0.0218, 0.0646], ["O", 0.8962, 0.1316, 0.992], ["O", 0.3768, 0.3655, 0.6457], ["Y", 0.2099, 0.6105, 0.8319], ["O", 0.5713, 0.4638, 0.1867]]}, "structure_after_r2scan": {"lattice_angstrom": [[11.153, -0.292, 0.104], [-0.292, 11.774, 0.073], [0.104, 0.073, 11.79]], "sites_fractional": [["La", 0.5205, 0.1013, 0.8689], ["O", 0.65, 0.3631, 0.8425], ["N", 0.071, 0.657, 0.9463], ["Y", 0.4819, 0.7039, 0.6132], ["Y", 0.0059, 0.2123, 0.1604], ["Y", 0.6919, 0.8168, 0.8576], ["Y", 0.2454, 0.3063, 0.976], ["Y", 0.2947, 0.7499, 0.3467], ["O", 0.3229, 0.7224, 0.9951], ["O", 0.5558, 0.1826, 0.656], ["O", 0.9446, 0.9675, 0.7368], ["Y", 0.9813, 0.1219, 0.6345], ["O", 0.1171, 0.1809, 0.7743], ["Y", 0.2809, 0.0558, 0.1141], ["O", 0.1252, 0.375, 0.1128], ["Y", 0.7316, 0.5529, 0.5024], ["Y", 0.6214, 0.7915, 0.3235], ["O", 0.1514, 0.1065, 0.256], ["Y", 0.7986, 0.2786, 0.9455], ["Y", 0.9753, 0.6435, 0.3217], ["O", 0.0506, 0.3031, 0.3269], ["O", 0.1293, 0.7875, 0.4486], ["Y", 0.0012, 0.489, 0.0233], ["O", 0.863, 0.4876, 0.3718], ["Y", 0.5171, 0.3352, 0.0485], ["Y", 0.9943, 0.7953, 0.8429], ["O", 0.4592, 0.6949, 0.2486], ["O", 0.0916, 0.0371, 0.5007], ["Y", 0.4733, 0.5165, 0.3343], ["Y", 0.0298, 0.0597, 0.8983], ["La", 0.5144, 0.0096, 0.5518], ["O", 0.7246, 0.6541, 0.2719], ["Y", 0.3047, 0.8646, 0.8556], ["O", 0.6382, 0.1868, 0.0221], ["Y", 0.1913, 0.1986, 0.4116], ["Y", 0.1746, 0.4455, 0.2731], ["O", 0.3858, 0.8543, 0.4919], ["Y", 0.2542, 0.4615, 0.5414], ["O", 0.7021, 0.875, 0.1773], ["N", 0.8432, 0.197, 0.5211], ["Y", 0.7364, 0.2777, 0.6567], ["O", 0.5689, 0.1369, 0.4007], ["O", 0.0939, 0.5273, 0.4429], ["O", 0.3689, 0.6093, 0.4764], ["O", 0.8903, 0.4406, 0.8826], ["Y", 0.0536, 0.6571, 0.585], ["Y", 0.9531, 0.3674, 0.4725], ["O", 0.595, 0.5574, 0.686], ["O", 0.1283, 0.7933, 0.6979], ["N", 0.8523, 0.452, 0.6341], ["O", 0.7052, 0.9423, 0.4413], ["O", 0.3354, 0.9973, 0.7134], ["Y", 0.7512, 0.4664, 0.2284], ["O", 0.8529, 0.3454, 0.1149], ["Y", 0.2145, 0.9136, 0.5752], ["Y", 0.2956, 0.1889, 0.6924], ["O", 0.9025, 0.5773, 0.1534], ["N", 0.4012, 0.4726, 0.9521], ["O", 0.6442, 0.9705, 0.9251], ["O", 0.854, 0.8667, 0.9674], ["N", 0.3224, 0.3724, 0.3755], ["O", 0.1355, 0.421, 0.8878], ["O", 0.2328, 0.8869, 0.2208], ["O", 0.9791, 0.7965, 0.2029], ["O", 0.8921, 0.6985, 0.4899], ["Y", 0.0234, 0.3774, 0.7487], ["O", 0.8729, 0.2248, 0.7703], ["Y", 0.8111, 0.7381, 0.11], ["La", 0.7919, 0.8412, 0.5846], ["O", 0.1313, 0.9048, 0.9427], ["Y", 0.7643, 0.5366, 0.7858], ["N", 0.6116, 0.4248, 0.4148], ["Y", 0.4795, 0.4193, 0.7812], ["O", 0.1426, 0.1453, 0.0267], ["O", 0.657, 0.6758, 0.9766], ["O", 0.8815, 0.0738, 0.239], ["Y", 0.7552, 0.1106, 0.3773], ["O", 0.1473, 0.5301, 0.6851], ["O", 0.1705, 0.6323, 0.236], ["Y", 0.4837, 0.2806, 0.4747], ["O", 0.8316, 0.7181, 0.7535], ["O", 0.385, 0.2511, 0.8469], ["O", 0.3366, 0.1336, 0.5149], ["Y", 0.4787, 0.6273, 0.0545], ["O", 0.1107, 0.2949, 0.5721], ["O", 0.638, 0.7141, 0.495], ["La", 0.0427, 0.9461, 0.3143], ["O", 0.3725, 0.2261, 0.0997], ["O", 0.6083, 0.8585, 0.6855], ["Y", 0.1523, 0.76, 0.0894], ["O", 0.3647, 0.71, 0.7603], ["O", 0.3813, 0.992, 0.9675], ["Y", 0.7536, 0.017, 0.0681], ["O", 0.8993, 0.1348, 0.0053], ["O", 0.3792, 0.3589, 0.6313], ["Y", 0.2381, 0.5892, 0.8604], ["O", 0.5583, 0.4754, 0.1603]]}, "run_times": ["r²SCAN and HSE06 on the channel's crystal in our DFT code (8 atoms): 40 s on 16 vCPUs (AMD EPYC).", "melt, quench and vibrations of the glass with PET-MAD, 6 runs (97 atoms): 1,808 to 3,232 s each on 4 vCPUs (AMD EPYC).", "r²SCAN relaxation of the glass in our DFT code, 6 runs (97 atoms): 162 to 322 s each on 16 vCPUs (AMD EPYC, Intel Xeon).", "levels of the glass in our DFT code, once with HSE06 and twice with dielectric-dependent PBE0, 6 runs (97 atoms): 227 to 491 s each on 16 vCPUs (AMD EPYC, Intel Xeon).", "melt and quench of the insulator on the channel with PET-MAD, 10 runs (220 atoms): 570 to 2,339 s each on 16 vCPUs (AMD EPYC, Intel Xeon).", "r²SCAN relaxation of the stack in our DFT code, 10 runs (220 atoms): 205 to 531 s each on 16 vCPUs (AMD EPYC, Intel Xeon)."]}